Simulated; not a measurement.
{"material": "amorphous Si₅₀Bi₃₉Hf₁₁ oxide", "nominal_atomic_percent": {"Bi": 13.9, "Hf": 3.92, "O": 64.35, "Si": 17.83}, "how_its_cells_were_made": "The learned potential PET-MAD-S 1.6 cooled 6 melts of about 101 atoms (starting temperature 3900 to 4300 K) at 85 to 95 K/ps, with its pressure corrected to DFT's, to 45% of their starting temperature, and then to 300 K in a few ps. VASP, in r²SCAN+rVV10 without spin, then relaxed each glass's atoms and volume at 0 K. Springs kept the hot anions from pairing. So fast a quench leaves more disorder than a real glass has, and the composition may really crystallise or unmix.", "cell": "Number 1 of 6. One cell's values scatter about the glass's.", "atoms_in_the_cell": {"Bi": 14, "Hf": 4, "O": 65, "Si": 18}, "structure": {"method": "A learned potential's quench, last relaxed in r²SCAN+rVV10 by our DFT code.", "cubic_cell_side_angstrom": 11.472, "positions_angstrom": {"Bi": [[1.09, 4.22, 5.18], [10.72, 1.7, 1.72], [1.87, 8.69, 5.18], [2.44, 3.53, 1.07], [10.41, 5.42, 0.75], [8.05, 0.56, 11.04], [5.79, 3.89, 0.85], [1.31, 11.18, 10.86], [10.3, 4.88, 7.56], [2.35, 2.86, 8.54], [1.97, 8.18, 1.47], [2.6, 0.2, 2.48], [5.74, 10.25, 8.94], [6.72, 3.46, 6.38]], "Hf": [[10.63, 9.65, 2.54], [5.77, 11.36, 4.74], [9.36, 5.07, 4.15], [5.79, 5.92, 8.82]], "O": [[8.14, 5.57, 5.86], [1.83, 10.82, 4.98], [1.86, 8.25, 8.42], [4.7, 6.81, 5.12], [0.78, 8.78, 10.79], [0.15, 8.99, 6.26], [7.72, 7.6, 0.82], [11.08, 5.66, 5.21], [3.48, 9.18, 2.65], [4.88, 9.51, 5.26], [10.67, 8.63, 8.65], [5.86, 8.12, 3.24], [7.87, 11.46, 8.83], [5.54, 10.73, 2.82], [0.83, 8.37, 3.33], [10.2, 11.17, 1.37], [3.13, 1.09, 9.65], [5.58, 0.3, 10.46], [7.22, 6.97, 7.95], [9.58, 1.71, 4.03], [10.64, 4.55, 2.62], [9.91, 3.48, 5.85], [7.17, 1.09, 4.16], [7.32, 2.48, 10.46], [5.35, 8.81, 0.82], [3.35, 11.19, 0.31], [9.91, 3.34, 8.92], [5.11, 4.92, 6.94], [5.97, 2.18, 7.98], [2.63, 5.51, 5.8], [7.34, 4.28, 8.32], [4.24, 2.27, 0.29], [6.99, 9.25, 10.31], [0.41, 6.41, 9.54], [2.2, 4.34, 10.07], [8.69, 9.16, 2.85], [2.86, 6.89, 10.4], [9.41, 10.3, 7.02], [8.78, 1.34, 6.66], [6.88, 11.03, 6.43], [9.39, 7.68, 6.6], [5.97, 6.79, 10.59], [4.55, 1.48, 4.79], [3.92, 9.29, 9.72], [0.77, 4.03, 7.27], [11.35, 1.15, 5.87], [0.68, 1.96, 9.39], [0.76, 1.05, 3.41], [1.38, 1.29, 0.87], [8.29, 1.91, 1.72], [2.99, 2.69, 3.05], [1.16, 10.18, 1.5], [5.37, 4.1, 9.83], [10.06, 1.29, 10.7], [1.07, 5.78, 0.53], [4.6, 4.14, 4.62], [10.27, 7.73, 1.54], [5.64, 2.74, 2.66], [11.11, 3.55, 11.3], [4.02, 4.88, 1.24], [8.53, 6.45, 3.05], [7.04, 8.0, 5.55], [7.98, 3.66, 3.77], [4.28, 7.09, 8.22], [10.73, 10.57, 4.27]], "Si": [[5.6, 8.13, 4.84], [10.27, 8.94, 7.09], [0.53, 8.09, 9.36], [1.65, 5.81, 10.46], [4.46, 2.76, 3.74], [5.09, 9.25, 2.35], [6.52, 3.1, 9.2], [6.49, 8.11, 11.35], [0.41, 0.12, 4.7], [9.9, 1.87, 5.63], [8.23, 11.38, 7.26], [10.77, 2.59, 10.03], [3.3, 7.93, 9.17], [8.69, 7.75, 2.1], [7.91, 7.06, 6.51], [4.22, 5.38, 5.63], [4.14, 0.87, 10.91], [8.07, 2.1, 3.3]]}}, "density": {"method": "The volume that VASP's r²SCAN+rVV10 gave after the learned potential's quench.", "known_error": "It was 4% from the measured density (root mean square) in 45 oxide glasses and dense films.", "g_per_cm3": 5.7}, "thermal_conductivity": {"method": "Calculated by the harmonic theory of Allen and Feldman, in r²SCAN+rVV10 without spin, by our plane-wave PAW DFT code. That relaxed the cell's atoms again at its volume, to 0.003 eV/Å, and found its force constants by perturbation theory, at 500 eV and Γ. They were interpolated to 4×4×4 wavevectors, with the long-ranged forces of the Born charges. A mode's diffusivity sums its couplings to the others by the heat flux, and we gave that sum's delta function a Gaussian's standard deviation of 1.2 meV, which is four spacings of the lower half of the modes. The modes have Bose–Einstein statistics, and the structure is frozen at every temperature. Anharmonicity, the long free paths of sound waves, any electrons' heat and a film's interfaces are left out.", "known_error": "It usually reads low, and it failed its check on films. For about 55 bulk oxide glasses at room temperature, it gave a median 0.8 of the measured value, and 0.65 to 1.1 for eight in ten. About a quarter of those were measured as diffusivities, which we multiplied by our own heat capacities. For 19 oxide and nitride films the median was 0.8 too, but that range was 0.5 to 1.6, and it predicted the changes between one laboratory's films no better than assuming none. In–Zn and In–Ga–Zn oxides read 0.45 to 0.75, and no oxide of Hf or Zr could be checked. Other temperatures are nearly unchecked, and the cold values can be much lower still, as Si₃N₄'s was at 100 K.", "at_300_k_w_per_m_k": 0.473, "along_x_y_and_z_at_300_k_w_per_m_k": [0.478, 0.505, 0.437], "by_temperature_w_per_m_k": {"100 K": 0.271, "150 K": 0.349, "200 K": 0.404, "250 K": 0.443, "300 K": 0.473, "400 K": 0.514, "500 K": 0.539, "600 K": 0.555}}, "dielectric_response": {"method": "Perturbation theory in r²SCAN+rVV10 by our DFT code, on a shifted 2×2×2 mesh, with the ions' part from the harmonic modes at Γ. One soft mode can dominate that part in a cell.", "known_error": "These weren't themselves checked against measurements. In 356 oxide cells both constants were a median 2% above those of a method in VASP, whose static constant erred by about 25% against measured oxides. That one was 1.6 to 1.8 times too high for five of nine films with much La or Zr, and only 0.4 to 0.6 of the four highest measured constants, those of Nb₂O₅, SrTa₂O₆, LaLuO₃ and a bismuth borate.", "electronic_dielectric_constant": 3.38, "static_dielectric_constant": 12.1, "mean_born_charges_e": {"Bi": 3.69, "Hf": 4.58, "O": -2.03, "Si": 3.46}}, "run_times": ["r²SCAN+rVV10 relaxation, perturbation theory with a field and Allen–Feldman sums in our DFT code (101 atoms): 588 s on 16 vCPUs (AMD EPYC)."]}